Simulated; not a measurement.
{"formula": "Na3Sr3GaP4", "space_group": "P6_3mc", "property": "electric field gradients and quadrupole couplings", "method": {"name": "r²SCAN+rVV10", "program": "dft", "known_error": "In our tests on 74 crystals, 83 quadrupole couplings of various elements lay typically 10% from the measured ones, and within 25% four times in five, though small ones can be far off."}, "notes": ["The gradients are for atoms at rest. Vzz is the tensor's principal value of largest size. A coupling is the size of eQVzz/h, for the isotope's tabulated quadrupole moment Q (Stone, IAEA, INDC(NDS)-0833, 2021). A site's number counts its element's sites in the structure's order."], "caution": "Some of these results are doubtful; see the notes after them.", "structure": {"cell": {"a": 9.335, "c": 7.356}, "sites": [["Na", "6c", 0.1342, 0.8658, 0], ["Sr", "6c", 0.4775, 0.5225, 0.3311], ["Ga", "2b", "1/3", "2/3", 0.7061], ["P", "2b", "1/3", "2/3", 0.0445], ["P", "6c", 0.1904, 0.8096, 0.6117]], "relaxed_in": "r²SCAN+rVV10", "starting_structure": "a measured one from the Crystallography Open Database"}, "values": {"sites": {"Na": {"Vzz_1e21_V_per_m2": 1.18, "asymmetry": 0.82, "isotope": "23Na", "quadrupole_coupling_size_MHz": 2.97, "highest_NQR_line_MHz": 1.64}, "Sr": {"Vzz_1e21_V_per_m2": -3.18, "asymmetry": 0.92, "isotope": "87Sr", "quadrupole_coupling_size_MHz": 23.5, "highest_NQR_line_MHz": 3.63}, "Ga": {"Vzz_1e21_V_per_m2": 2.89, "asymmetry": 0.0, "Vzz_axis": "along c (towards a neighbouring P)", "isotope": "69Ga", "quadrupole_coupling_size_MHz": 11.9, "highest_NQR_line_MHz": 5.97}, "P1": {"Vzz_1e21_V_per_m2": 3.79, "asymmetry": 0.0}, "P2": {"Vzz_1e21_V_per_m2": 6.28, "asymmetry": 0.07}}}, "ground_state": {"method": "r²SCAN+rVV10", "program": "dft", "energy_above_hull_meV_per_atom": 0, "magnetic_order": "none"}, "notes_on_the_results": {"notes": ["By Löwdin's projections, Ga's p orbital along the axis of Vzz holds 0.65 electrons, and the two across it 0.67 each on average. These counts move charge from anions to cations, so they compare only between sites with like neighbours, and to about 0.03 electron. In our tests an imbalance of under 0.2 electron followed the gradient poorly.", "Where the asymmetry is near 1, Vzz's sign and axis say little.", "The remaining notes are on the crystal's structure and ground state.", "At its size, the gap in r²SCAN+rVV10 is typically 20 to 40% too narrow, by our tests, and can be under half the real one."]}, "run_times": {"this_property": ["r²SCAN+rVV10 single point with electric field gradients (22 atoms, 80 k-points): 41 s on 4 vCPUs (AMD EPYC).", "r²SCAN+rVV10 single point (22 atoms, 80 k-points): 54 s on 4 vCPUs (AMD EPYC).", "Together these used 6.3 vCPU-minutes."]}}